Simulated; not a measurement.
{"formula": "SrGa2Se2S2", "space_group": "Cccm", "property": "refractive index and optical absorption", "method": {"name": "r²SCAN+rVV10 by independent particles, moved to HSE06's gap, without excitons, local fields, phonons or spin–orbit coupling", "program": "dft", "known_error": "In our tests on 54 crystals with direct gaps over 1.2 eV, it missed the refractive index measured below the gap by 3% on average, while Abbe numbers were about a quarter too high, and absorption near the edge was often only half the measured."}, "notes": ["The onsets share the error of HSE06's gap. In our tests on 150 semiconductors to which it gave 1 to 4 eV, HSE06 missed the measured gap by 0.3 eV on average, and was up to about 1 eV too narrow in ionic ones.", "Coordinates of k are in the reciprocal axes of the conventional cell.", "The remaining notes are on the crystal's structure and ground state.", "The gap in r²SCAN+rVV10 is typically 20 to 30% too narrow, by our tests."], "values": {"refractive_index_at_long_wavelengths": 2.32, "electronic_permittivity": 5.37, "refractive_index_at_589_nm": 2.42, "refractive_index_at_589_nm_by_polarisation": {"along a": 2.55, "along b": 2.29, "along c": 2.42}, "birefringence_at_long_wavelengths": 0.221, "birefringence_at_589_nm": 0.26, "abbe_number": 17, "onset_of_direct_absorption_at_1_per_μm_eV": 4.06, "onset_above_band_gap_eV": 0.83, "onset_of_direct_absorption_at_10_per_μm_eV": 4.21, "direct_absorption_at_589_nm_per_μm": 0, "efficiency_of_an_ideal_solar_cell_0.5_μm_thick_by_direct_absorption_percent": 0.0}, "structure": {"cell": {"a": 6.145, "b": 10.638, "c": 10.711}, "sites": [["Sr", "4a", 0, 0, 0.25], ["Ga", "8l", 0.0061, 0.2637, 0], ["Se", "8k", 0.25, 0.25, 0.3296], ["S", "8l", 0.2292, 0.0873, 0]], "relaxed_in": "r²SCAN+rVV10", "starting_structure": "a calculated one, made by putting other elements into a structure from the Materials Project or the Crystallography Open Database and relaxing it with the learned potential PET-OMat"}, "ground_state": {"method": "r²SCAN+rVV10", "program": "dft", "energy_above_hull_meV_per_atom": 15, "magnetic_order": "none"}, "notes_on_the_results": {"notes": ["Every transition is moved up by 0.67 eV, which makes the least direct gap 3.31 eV, as in HSE06. The band gap in HSE06 is 3.23 eV, and without phonons nothing is absorbed between the two.", "The transition across r²SCAN+rVV10's least direct gap, at the zone-boundary point k = (0, 1, 0), is forbidden or nearly so: its Kane energy 2|p|²/m is under 0.01 eV. The first transition at that point whose mean Kane energy is 1 eV or more lies 1.34 eV higher.", "Direct absorption that is under 1 per μm, but can still matter in a thick piece, begins at the least direct gap of 3.31 eV.", "Some polarisation reaches 1 per μm at 4.03 eV, and at 4.19 eV all of them do, a spread of 0.17 eV. By axis, it is first reached at 4.19 eV along a, 4.13 eV along b and 4.03 eV along c.", "Up to 10 eV, the mean ε₂, smoothed, has a peak of 10 at 6.9 eV."]}, "run_times": {"this_property": ["HSE06 single point with band energies (14 atoms, 32 k-points, bands at 3 k-points): 32 s on 16 vCPUs (AMD EPYC).", "r²SCAN+rVV10 single point with independent-particle optics, 2 runs (14 atoms, 48 k-points): 36 s (1 k-point for the optics, 39 empty bands) and 7.8 min (74 empty bands) on 4 vCPUs (AMD EPYC).", "Together these used 42 vCPU-minutes."]}}